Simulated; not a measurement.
{"formula": "Mo4Mn2Al3C3", "space_group": "C2/c", "property": "relaxed structure and formation energy", "method": {"name": "r²SCAN", "program": "dft", "known_error": "On magnetic metals in our tests, it missed measured formation enthalpies by 0.08 eV per atom and volumes by 2% on average. Its competing phases and elements may have used any of our builds. Put on one zero, their energies agreed within 0.13 meV per atom in nine of ten, but about one magnetic run in fifty ended in another state."}, "notes": ["A learned potential took the relaxation's first steps, and DFT finished it. No distortion of lower symmetry was looked for, except any that an order of spins or orbitals brings, so the crystal may be unstable against one.", "The hull is built from a list of measured and predicted phases of these elements, in the same method. Most of those were relaxed by a learned potential and then loosely by DFT, which in a few left the potential's cell as it was.", "In our tests the cohesive energies of 22 transition metals missed by 0.4 eV per atom on average, and a compound carries its elements' errors in proportion.", "The states at the Fermi level are averaged over about 0.1 eV.", "A label such as Mo1 counts that element's sites, in the structure's order.", "Our list of phases has no other structure of this formula, so none was compared.", "r²SCAN can give a metal moments that are too large, or that the real one lacks, and can choose the wrong order."], "structure": {"cell": {"a": 8.863, "b": 5.126, "c": 13.8, "beta": 102.4}, "sites": [["Mo", "8f", 0.1122, 0.0848, 0.088], ["Mo", "8f", 0.222, 0.0831, 0.412], ["Mn", "8f", 0.0545, 0.4155, 0.9097], ["Al", "4e", 0, 0.9189, 0.25], ["Al", "8f", 0.1671, 0.416, 0.25], ["C", "4c", 0.25, 0.25, 0], ["C", "8f", 0.0813, 0.2561, 0.4999]], "relaxed_in": "r²SCAN", "before_relaxation": {"source": "a calculated one from the Open Quantum Materials Database", "space_group": "C2/c", "cell": {"a": 8.93, "b": 5.148, "c": 13.557, "beta": 102.82}, "sites": [["Mo", "8f", 0.1132, 0.0825, 0.0892], ["Mo", "8f", 0.2196, 0.0843, 0.4108], ["Mn", "8f", 0.0552, 0.4156, 0.9132], ["Al", "4e", 0, 0.9038, 0.25], ["Al", "8f", 0.16, 0.4229, 0.2495], ["C", "4c", 0.25, 0.25, 0], ["C", "8f", 0.0792, 0.2624, 0.5]]}}, "values": {"formation_energy_eV_per_atom": -0.157, "energy_above_hull_meV_per_atom": 83, "cohesive_energy_eV_per_atom": 5.37, "band_gap_eV": 0.0, "states_at_fermi_level_per_eV_per_atom": 0.49, "unenhanced_sommerfeld_coefficient_mJ_per_K2_per_mol_of_atoms": 1.15, "density_g_per_cm3": 6.62, "volume_Å3_per_atom": 12.76, "magnetic_order": "ferromagnetic", "kind_of_order_is_decided_in_this_method": true, "net_moment_μB_per_formula_unit": 5.25, "dimensions_of_bonding": 3, "is_polar": false, "nearest_neighbours_Å": {"Mo–C": 2.07, "Mn–C": 2.08, "Mn–Al": 2.75}, "neighbours": {"Mo1 and Mo2": "3 C at 2.07 to 2.11 Å, 3 Al at 2.77 Å, 5 Mo at 2.92 to 2.96 Å and 4 Mn at 2.94 to 2.96 Å", "Mn": "3 C at 2.08 Å, 3 Al (2 at 2.75 and 1 at 2.76 Å), 8 Mo (2 at 2.94, 3 at 2.95 and 3 at 2.96 Å) and 1 Mn at 2.99 Å", "Al1 and Al2": "2 Mn at 2.75 to 2.76 Å, 4 Mo at 2.77 Å and 6 Al at 2.95 to 2.97 Å [anticuboctahedron]", "C1 and C2": "4 Mo at 2.07 to 2.11 Å and 2 Mn at 2.08 Å [CMo₄Mn₂ octahedron]"}, "lowest_mixture_of_other_formulas": [{"formula": "MoC", "space_group": "P-6m2", "share_of_atoms": 0.5, "formation_energy_eV_per_atom": -0.159, "structure_is_from": "the Materials Project"}, {"formula": "MnAl", "space_group": "P4/mmm", "share_of_atoms": 0.333, "formation_energy_eV_per_atom": -0.324, "structure_is_from": "the Materials Project"}, {"formula": "Mo3Al8", "space_group": "C2/m", "share_of_atoms": 0.087, "formation_energy_eV_per_atom": -0.372, "structure_is_from": "the Materials Project"}, {"formula": "Mo3Al", "space_group": "Pm-3n", "share_of_atoms": 0.079, "formation_energy_eV_per_atom": -0.257, "structure_is_from": "the Materials Project"}], "energy_above_that_mixture_meV_per_atom": 83}, "notes_on_the_results": {"notes": ["Through its 3 C, each Mo shares edges with 2 Mo and 1 Mn, and corners with 5 Mo (Mo–C–Mo 90 to 180°) and 4 Mn. Through its 3 C, Mn shares edges with 2 Mo and 1 Mn, and corners with 8 Mo and 1 Mn (Mn–C–Mn 180°). That count leaves out Al.", "The formation energy is relative to bcc Mo, antiferromagnetic δ-Mn (lower in r²SCAN than its usual form), fcc Al and graphite."]}, "run_times": {"relaxation_and_ground_state": ["The learned potential PET-OMat, first guess at the structure, which DFT may not use (24 atoms): 9 s on 4 vCPUs (AMD EPYC).", "r²SCAN single point (24 atoms, 36 k-points, spin-polarised): 47 s on 4 vCPUs (Intel Xeon).", "r²SCAN single point, 18 runs: from 12 s (24 atoms, 192 k-points, spin-polarised, light settings) to 1.7 min (24 atoms, 300 k-points, spin-polarised) on 16 vCPUs, summing to 16 min.", "r²SCAN relaxation, 4 runs (24 atoms, 144 k-points, spin-polarised): from 52 s to 1.7 min (both of those: 6 steps) on 16 vCPUs (Intel Xeon), summing to 5.2 min.", "r²SCAN single point with band energies (24 atoms, 300 k-points, bands at 215 k-points, spin-polarised): 1.9 min on 16 vCPUs (Intel Xeon).", "Together these used 6.1 vCPU-hours."]}}